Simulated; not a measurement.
{"formula": "La2SnI8", "space_group": "C2/m", "property": "Bader charges", "method": {"name": "r²SCAN+rVV10, with Bader's analysis of the density", "program": "our DFT code", "known_error": "In our tests on over 100 crystals, our DFT code's and VASP's mean charges of an element differed by 0.01 e in the median, and by about 0.3 e at most, in perchlorates, where our DFT code's match a calculation with all the electrons."}, "notes": ["Sites are numbered by element in the order of the structure's list, and are given only where an element's atoms differ by 0.05 e or more.", "A Bader charge is not an oxidation state: in a salt it's usually smaller, and in an alloy it also counts how the atoms share the space.", "Our own script averages the atoms' charges, and gives any maximum of the density on a bond between two like atoms of a non-metal or metalloid to those atoms.", "The values leave out spin–orbit coupling.", "The remaining notes are on the crystal's structure and ground state.", "The gap of a halide in r²SCAN+rVV10 is typically 25 to 35% too narrow, by our tests.", "With spin–orbit coupling a gap in r²SCAN+rVV10 is usually too narrow, so it needn't be nearer the real one than the gap without."], "values": {"mean_charges_e": {"La": 1.87, "Sn": 0.97, "I": -0.59}, "charges_of_unlike_sites_e": {"I1": -0.6, "I2": -0.6, "I3": -0.64, "I4": -0.53}, "mean_basin_volumes_Å3": {"La": 23.0, "Sn": 24.9, "I": 46.6}}, "structure": {"cell": {"a": 23.731, "b": 4.453, "c": 8.511, "beta": 93.34}, "sites": [["La", "4i", 0.3417, 0, 0.6743], ["Sn", "2a", 0, 0, 0], ["I", "4i", 0.1092, 0, 0.5454], ["I", "4i", 0.1343, 0, 0.034], ["I", "4i", 0.2613, 0, 0.312], ["I", "4i", 0.4851, 0, 0.7404]], "relaxed_in": "r²SCAN+rVV10", "starting_structure": "a calculated one from the Alexandria database"}, "ground_state": {"method": "r²SCAN+rVV10", "program": "our DFT code", "energy_above_hull_meV_per_atom": 25, "magnetic_order": "none"}, "run_times": {"this_property": ["Our DFT code, r²SCAN+rVV10 single point with Bader charges (11 atoms, 135 k-points): 15 s on 16 vCPUs (AMD EPYC)."]}}